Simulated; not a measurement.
{"formula": "LaYPdCu", "space_group": "Amm2", "property": "relaxed structure and formation energy", "method": {"name": "r²SCAN", "program": "dft", "known_error": "On alloys and other crystals with few anions or none in our tests, it missed measured formation enthalpies by 0.05 eV per atom and volumes by 1.5% on average. Its competing phases and elements may have used any of our builds. Put on one zero, their energies agreed within 0.13 meV per atom in nine of ten, but about one magnetic run in fifty ended in another state."}, "notes": ["A learned potential took the relaxation's first steps, and DFT finished it. No distortion of lower symmetry was looked for, except any that an order of spins or orbitals brings, so the crystal may be unstable against one.", "The hull is built from a list of measured and predicted phases of these elements, in the same method. Most of those were relaxed by a learned potential and then loosely by DFT, which in a few left the potential's cell as it was.", "In our tests the cohesive energies of 22 transition metals missed by 0.4 eV per atom on average, and a compound carries its elements' errors in proportion.", "The states at the Fermi level are averaged over about 0.1 eV.", "Our list of phases has no other structure of this formula, so none was compared."], "values": {"formation_energy_eV_per_atom": -0.527, "energy_above_hull_meV_per_atom": 20, "cohesive_energy_eV_per_atom": 4.54, "band_gap_eV": 0.0, "states_at_fermi_level_per_eV_per_atom": 0.82, "unenhanced_sommerfeld_coefficient_mJ_per_K2_per_mol_of_atoms": 1.94, "density_g_per_cm3": 6.96, "volume_Å3_per_atom": 23.74, "magnetic_order": "none", "dimensions_of_bonding": 3, "is_polar": true, "nearest_neighbours_Å": {"Pd–Cu": 2.79, "Y–Pd": 2.96, "La–Cu": 3.01}, "neighbours": {"La": "3 Cu (1 at 3.01 and 2 at 3.03 Å), 4 Pd at 3.08 Å, 6 Y (2 at 3.71 and 4 at 3.85 Å) and 2 La at 3.90 Å", "Y": "3 Pd (2 at 2.96 and 1 at 3.11 Å), 4 Cu at 3.06 Å and 6 La (2 at 3.71 and 4 at 3.85 Å)", "Pd": "2 Cu at 2.79 Å, 3 Y (2 at 2.96 and 1 at 3.11 Å) and 4 La at 3.08 Å", "Cu": "2 Pd at 2.79 Å, 3 La (1 at 3.01 and 2 at 3.03 Å) and 4 Y at 3.06 Å"}, "shortest_distances_of_other_pairs_Å": {"Y–Y": 3.9, "Pd–Pd": 3.9, "Cu–Cu": 3.9}, "lowest_mixture_of_other_formulas": [{"formula": "Y2PdCu", "space_group": "P2_1/m", "share_of_atoms": 0.5, "formation_energy_eV_per_atom": -0.591, "structure_is_from": "OQMD"}, {"formula": "LaCu2", "space_group": "P6/mmm", "share_of_atoms": 0.188, "formation_energy_eV_per_atom": -0.195, "structure_is_from": "the Materials Project"}, {"formula": "LaPd", "space_group": "Cmcm", "share_of_atoms": 0.156, "formation_energy_eV_per_atom": -0.844, "structure_is_from": "the Materials Project"}, {"formula": "La7Pd3", "space_group": "P6_3mc", "share_of_atoms": 0.156, "formation_energy_eV_per_atom": -0.534, "structure_is_from": "the Materials Project"}], "energy_above_that_mixture_meV_per_atom": 20}, "structure": {"cell": {"a": 4.563, "b": 3.901, "c": 10.668}, "sites": [["La", "2a", 0, 0, 0], ["Y", "2b", 0.5, 0, 0.2748], ["Pd", "2b", 0.5, 0, 0.5664], ["Cu", "2a", 0, 0, 0.7176]], "relaxed_in": "r²SCAN", "before_relaxation": {"source": "a calculated one from the Alexandria database", "space_group": "Amm2", "cell": {"a": 4.601, "b": 3.883, "c": 10.774}, "sites": [["La", "2a", 0, 0, 0], ["Y", "2b", 0.5, 0, 0.2756], ["Pd", "2b", 0.5, 0, 0.5657], ["Cu", "2a", 0, 0, 0.7183]]}}, "notes_on_the_results": {"notes": ["The formation energy is relative to double hcp La, hcp Y (ferromagnetic in r²SCAN, unlike the real metal; the moments lower that metal by about 40 meV per Y atom), fcc Pd (ferromagnetic in r²SCAN, unlike the real metal; the moments lower that metal by about 10 meV per Pd atom) and fcc Cu.", "No lower state came from starting with parallel or opposed spins."]}, "run_times": {"relaxation_and_ground_state": ["The learned potential PET-MAD, first guess at the structure, which DFT may not use (4 atoms): 20 s on 4 vCPUs (AMD EPYC).", "r²SCAN single point, 10 runs: from 9 s (4 atoms, 320 k-points, light settings) to 58 s (8 atoms, 192 k-points, spin-polarised, light settings) on 4 vCPUs (AMD EPYC), summing to 4.1 min.", "r²SCAN relaxation (4 atoms, 420 k-points, 5 steps): 19 s on 4 vCPUs (AMD EPYC).", "r²SCAN relaxation (4 atoms, 2,352 k-points, 6 steps): 31 s on 16 vCPUs (AMD EPYC).", "r²SCAN single point with band energies (4 atoms, 480 k-points, bands at 369 k-points): 24 s on 4 vCPUs (AMD EPYC).", "Together these used 29 vCPU-minutes."]}}